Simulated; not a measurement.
{"formula": "Y3AuC", "space_group": "Pnma", "property": "magnetic ground state among collinear orders", "method": {"name": "r²SCAN", "program": "dft", "known_error": "On metals with no moment on V to Ni or in an f shell in our tests, it told rightly whether a magnet has a net moment or is an antiferromagnet in 4 of 7, gave moments to 7 of 18 that have no magnetic order, and made weak magnets' moments several times too large. Its competing phases and elements may have used any of our builds. Put on one zero, their energies agreed within 0.13 meV per atom in nine of ten, but about one magnetic run in fifty ended in another state."}, "notes": ["The moments are spins alone, and a site's is that within a sphere whose radius is about 0.4 of its atom's shortest bond.", "A label such as Y1 counts that element's sites, in the structure's order.", "The values with spin–orbit coupling rest on a further run, with no atom moved and the spins started along c. All the others leave it out.", "The polarisation is averaged over about 0.1 eV.", "r²SCAN can give a metal moments that are too large, or that the real one lacks, and can choose the wrong order."], "caution": "Some of these results are doubtful; see the notes after them.", "structure": {"cell": {"a": 8.877, "b": 3.678, "c": 13.958}, "sites": [["Y", "4c", 0.0012, 0.25, 0.1019], ["Y", "4c", 0.1813, 0.25, 0.5317], ["Y", "4c", 0.3076, 0.25, 0.8079], ["Au", "4c", 0.4114, 0.25, 0.1887], ["C", "4c", 0.1676, 0.25, 0.9552]], "relaxed_in": "r²SCAN", "starting_structure": "a calculated one from the Alexandria database"}, "values": {"magnetic_order": "ferromagnetic", "kind_of_order_is_decided_in_this_method": false, "net_moment_μB_per_formula_unit": 0.92, "magnetisation_T": 0.094, "site_moments_μB": {"Y1": 0.1, "Y2": 0.08, "Y3": 0.04, "C": -0.03}, "spin_polarisation_at_fermi_level_percent": 28, "with_spin_orbit": {"net_spin_moment_μB_per_formula_unit": 0.86}, "without_it_on_the_same_k_points": {"net_spin_moment_μB_per_formula_unit": 0.96}, "list_of_orders": [{"order": "parallel spins", "energy_meV_per_magnetic_atom": 0}, {"order": "parallel spins with another filling of the orbitals", "energy_meV_per_magnetic_atom": 6.4}, {"order": "no moments", "energy_meV_per_magnetic_atom": 33}]}, "ground_state": {"method": "r²SCAN", "program": "dft", "energy_above_hull_meV_per_atom": 21}, "notes_on_the_results": {"notes": ["A rougher run with slight opposed spins ended close enough in energy to parallel spins that those may not be the lowest, so the kind of order isn't decided.", "By their coarse meshes of k-points, the list's energies can be several meV off.", "The crystal lies 21 meV per atom above another structure of this formula, one built by analogy with a form of Sc₃AuC, in space group Pnma too but with its atoms arranged differently.", "This is the lowest state found from eight collinear starts. The list's distances and energies, per magnetic atom, are from rougher runs with fewer k-points, on the structure relaxed from parallel spins. With the two compared states relaxed and with the full k-points, the best other state lies 17.4 meV per magnetic atom higher. Most of the moment lies outside the spheres of the atoms that count as magnetic, so these energies aren't couplings between those atoms' spins. The list leaves out further states, from +6.4 up. One rougher run, whose opposed spins are slight within the atomic spheres, ended 7.4 meV per magnetic atom above parallel spins, and isn't counted among the other states. So parallel spins may lead by less or not at all. The atoms that count as magnetic here are 2/3 of the Y."]}}